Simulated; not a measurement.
{"title": "H₂(g) + Cl* → H* + HCl(g), at a surface Si atom on otherwise H-covered 4H-SiC(0001)", "sort": "exchange with a surface group", "process": "epitaxy on 4H-SiC from the vapour, or its doping, pretreatment or contamination", "equation": "H₂(g) + Cl* → H* + HCl(g)", "surface": "H-covered 4H-SiC(0001): the face that ends in Si. Each dangling bond bears H, except at the reacting site. The site is two neighbouring top atoms (Si and Si), of which the first bears Cl and the second H. The step takes place at the first of those two atoms. In the equation, * marks a group on the surface.", "molecules": ["hydrogen"], "series": [{"series": "exchange with a surface group, as the crystal changes (reaction: H₂(g) + Cl* → H* + HCl(g); face: (0001); cover of the other sites: H; other atom's group: H)", "what_changes": "the crystal", "here": "4H-SiC, at a surface Si atom"}, {"series": "exchange with a surface group, as the face changes (reaction: H₂(g) + Cl* → H* + HCl(g); crystal: 4H-SiC; cover of the other sites: H; other atom's group: H)", "what_changes": "the face", "here": "(0001), at a surface Si atom"}], "method": {"slab": "The slab has 8 atomic layers, and was built at the bulk's r²SCAN+rVV10 lattice constants. Its lowest two layers are held, as is the underside's ending of H. The top's reconstruction and cover were chosen, and weren't tested against others. For this record DFT relaxed all but the 36 held atoms of the slab's 120 (Si₄₈C₄₈H₂₃Cl), in a periodic cell of 10.65 by 10.65 Å at 120° (0.98 nm²) that is 27.5 Å high.", "dft": "Plane-wave PAW DFT in our DFT code, with a cutoff of 510 eV (around which the plane waves fade out), a 2×2 mesh of k-points shifted from Γ by 0.5 and 0.5 of a step, Gaussian smearing of 0.02 eV and a dipole correction. Each gas is one molecule in a box, at the same cutoff. Structures were converged on r²SCAN+rVV10's own forces, to 0.03 eV/Å unless a doubt says otherwise, by our optimiser, in which a learned potential only chooses the next point. Each energy is then a single point with a search for lower electronic states, magnetic ones included. The values in HSE06-D3(BJ), rev-vdW-DF2, RPBE and ωB97M-V are such single points on r²SCAN+rVV10's structures, and not those methods' own minima or saddles. RPBE has no dispersion term, so can put a state that dispersion binds, as it does a large adsorbed molecule, far too high.", "search": "Paths were searched with the potential PET-MAD (PET-MAD-S 1.6, learned from r²SCAN without spin), with D3(BJ) added. From 1 choice of reacting atoms it relaxed 101 poses with the bonds half made, tried to climb from 7 of them to saddles, and drove the bonds from 10 other starts, and found 17 paths, repeats included. 2 of the lowest paths were then tried in DFT. The record gives one that runs downhill from the gas if there is one, and otherwise the lowest, preferring those without side reactions. Each saddle has a negative curvature in DFT, and was followed down on both sides. A lower path, or another reaction altogether, may exist. Any barrier between the gas and the path's start wasn't searched for in DFT.", "clusters": "A value “on a cluster” is the slab's in ωB97M-V, plus the named method's less ωB97M-V's on C3H11ClSi, which is cut from each structure around the reacting atoms, with H on its 9 cut bonds. A gas is its own cluster. Those runs are our DFT code's, all-electron and scalar-relativistic, with the functionals in x2c-TZVPPall with added diffuse functions, and with no counterpoise correction. CCSD(T) is on restricted Hartree–Fock orbitals, with a frozen core and frozen natural orbitals, in x2c-TZVPPall, and MP2 adds the step to x2c-QZVPPall with diffuse functions, without extrapolating. Whatever the cluster leaves out, such as most of a molecule's binding by dispersion, stays the hybrid's. As a test of the cut, the change from r²SCAN+rVV10 to ωB97M-V in the barrier differs by 0.04 eV between cluster and slab, or 2% of that value.", "zero_point_terms": "They are harmonic, from the vibrations of 7 atoms at and around the reacting bonds, with all the others held. Each is for r²SCAN+rVV10's own states, and needn't suit a method whose value is between others.", "warnings": "The optimiser's points go through the program's interface for dynamics, which can warn of a trajectory's energy whenever the search jumps to an unrelated structure. A real change of electronic state at a given structure shows against its single point, and is then listed as a doubt."}, "known_errors": ["This sort of step hasn't been checked against measurements. Where 17 of our saddles' energies from the gas were set against experiments, mostly for small molecules on silicon and metals, r²SCAN+rVV10 was off by 0.38 eV on average (70% of their mean size), and too low in 16. On the same structures the error was 0.30 eV (55%) in rev-vdW-DF2, 0.28 eV (51%) in RPBE.", "In 94 random steps of this kind, a second search with two to four times the tries found a path more than 0.1 eV lower, or one with no barrier, in 6, where barriers averaged 1.0 eV. Six slower ones hadn't ended, and neither search can find a mechanism that wasn't among its routes.", "On our structures, mostly of non-metals, VASP's single points repeated 133 of r²SCAN+rVV10's barriers to 0.008 eV on average (1% of their mean size), and 159 reaction energies to 0.012 eV (1%). A finer k-mesh moved such values by under 0.01 eV on average (under 1%), and by 0.17 eV at most.", "Energies are electronic ones, extrapolated to no smearing, with no zero-point, thermal or entropy terms and no spin–orbit coupling. They hold for this slab and coverage, and the slab's size wasn't varied for this case."], "reacting_bonds": {"site_and_mechanism": "the two bonds swap partners", "bonds_to_form": ["H121–Si5", "H122–Cl120"], "bonds_to_break": ["H121–H122", "Si5–Cl120"]}, "outcome": "One saddle was found on the path.", "values": [{"quantity": "barrier", "definition": "The energy of the saddle less that of the path's start.", "eV": {"r²SCAN+rVV10": 2.59, "CCSD(T) on a cluster": 2.9, "HSE06-D3(BJ)": 2.58, "rev-vdW-DF2": 2.5, "RPBE": 2.59, "ωB97M-V": 2.82}, "agreement": "The slab's 4 methods with dispersion span 0.32 eV, or 12% of r²SCAN+rVV10's value.", "zero_point_term_to_add_eV": {"r²SCAN+rVV10": 0.06}}, {"quantity": "saddle's energy from the gas", "definition": "The energy of the saddle less that of the reactants apart. It's negative where the saddle lies below the gas's level.", "eV": {"r²SCAN+rVV10": 2.56, "CCSD(T) on a cluster": 2.85, "HSE06-D3(BJ)": 2.52, "rev-vdW-DF2": 2.46, "RPBE": 2.6, "ωB97M-V": 2.77}, "agreement": "The slab's 4 methods with dispersion agree on the sign, and span 0.31 eV, or 12% of r²SCAN+rVV10's value. RPBE, without dispersion, has the same sign as r²SCAN+rVV10.", "zero_point_term_to_add_eV": {"r²SCAN+rVV10": 0.09}}, {"quantity": "reverse barrier", "definition": "The energy of the saddle less that of the path's end.", "eV": {"r²SCAN+rVV10": 1.67, "CCSD(T) on a cluster": 1.99, "HSE06-D3(BJ)": 1.7, "rev-vdW-DF2": 1.61, "RPBE": 1.91, "ωB97M-V": 1.89}, "agreement": "The slab's 4 methods with dispersion span 0.28 eV, or 17% of r²SCAN+rVV10's value.", "zero_point_term_to_add_eV": {"r²SCAN+rVV10": -0.03}}, {"quantity": "adsorption energy", "definition": "The energy of the path's start less that of the reactants apart. It's negative where the gas binds, before it reacts. Only places near the reacting sites were searched.", "eV": {"r²SCAN+rVV10": -0.03, "CCSD(T) on a cluster": -0.04, "HSE06-D3(BJ)": -0.05, "rev-vdW-DF2": -0.04, "RPBE": 0.01, "ωB97M-V": -0.04}, "agreement": "The slab's 4 methods with dispersion agree on the sign, and span 0.02 eV.", "zero_point_term_to_add_eV": {"r²SCAN+rVV10": 0.03}}, {"quantity": "reaction energy", "definition": "The energy of the products apart less that of the reactants apart. It's negative where the step releases energy. The surface after was relaxed from this path's end, and may not be in its lowest form.", "eV": {"r²SCAN+rVV10": 1.01, "CCSD(T) on a cluster": 0.98, "HSE06-D3(BJ)": 0.99, "rev-vdW-DF2": 0.97, "RPBE": 0.64, "ωB97M-V": 1.0}, "agreement": "The slab's 4 methods with dispersion agree on the sign, and span 0.04 eV, or 4% of r²SCAN+rVV10's value. RPBE, without dispersion, has the same sign as r²SCAN+rVV10.", "zero_point_term_to_add_eV": {"r²SCAN+rVV10": 0.1}}, {"quantity": "reaction energy before anything leaves", "definition": "The energy of the path's end less that of the reactants apart.", "eV": {"r²SCAN+rVV10": 0.9, "CCSD(T) on a cluster": 0.86, "HSE06-D3(BJ)": 0.83, "rev-vdW-DF2": 0.85, "RPBE": 0.69, "ωB97M-V": 0.88}, "agreement": "The slab's 4 methods with dispersion agree on the sign, and span 0.07 eV, or 8% of r²SCAN+rVV10's value. RPBE, without dispersion, has the same sign as r²SCAN+rVV10.", "zero_point_term_to_add_eV": {"r²SCAN+rVV10": 0.12}}, {"quantity": "desorption energy of what leaves", "definition": "The energy of the products apart less that of the path's end. It includes the surface's relaxation afterwards, and no barrier to it was searched for.", "eV": {"r²SCAN+rVV10": 0.11, "CCSD(T) on a cluster": 0.12, "HSE06-D3(BJ)": 0.16, "rev-vdW-DF2": 0.12, "RPBE": -0.04, "ωB97M-V": 0.12}, "agreement": "The slab's 4 methods with dispersion agree on the sign, and span 0.05 eV, or 45% of r²SCAN+rVV10's value. RPBE, without dispersion, has the opposite sign to r²SCAN+rVV10.", "zero_point_term_to_add_eV": {"r²SCAN+rVV10": -0.02}}], "rate_constants": {"about": "log₁₀ of rates in s⁻¹ over one saddle at one site, by harmonic transition-state theory. Each takes its method's energies, and r²SCAN+rVV10's quantum vibrations of the atoms that the zero-point terms cover, with those under 50 cm⁻¹ raised to that. The spread is that of the methods with dispersion. It isn't the whole error, since tunnelling, other paths, anharmonic motion and the other atoms' entropy are left out. None is given where a barrier is too low for the theory, or from a molecule that the method binds by under 3kT. They haven't been checked against measurements, and aren't rates of growth or etching.", "tables": [{"of": "From the gas over the saddle. It's for a free site and an ideal gas at 1 Torr, and holds while adsorbed molecules mostly desorb again. None is given where they would mostly fill the site.", "rates": [{"celsius": 1100, "log10_per_second": {"r²SCAN+rVV10": -5.4, "CCSD(T) on a cluster": -6.4, "HSE06-D3(BJ)": -5.2, "rev-vdW-DF2": -5.0, "RPBE": -5.5, "ωB97M-V": -6.1}, "spread_in_decades": 1.4}, {"celsius": 1350, "log10_per_second": {"r²SCAN+rVV10": -3.8, "CCSD(T) on a cluster": -4.7, "HSE06-D3(BJ)": -3.7, "rev-vdW-DF2": -3.5, "RPBE": -3.9, "ωB97M-V": -4.5}, "spread_in_decades": 1.2}, {"celsius": 1600, "log10_per_second": {"r²SCAN+rVV10": -2.7, "CCSD(T) on a cluster": -3.5, "HSE06-D3(BJ)": -2.6, "rev-vdW-DF2": -2.4, "RPBE": -2.8, "ωB97M-V": -3.3}, "spread_in_decades": 1.1}]}]}, "states": {"about": "All of these are r²SCAN+rVV10's, unless a key names another method. An atom's number is its place in the cell, and a bonded neighbour is any atom within about 1.3 times the sum of the covalent radii, which at a saddle can be a mere contact. Energies count from the surface before the step, with any arriving gas far away. An imaginary wavenumber is from DFT's curvature along a direction that the optimiser's model gave, so its size is a lower limit. Stiff vibrations are the harmonic ones above 1300 cm⁻¹, of the atoms around the reacting bonds alone. A slab's gap and edges are those of the whole thin slab at its k-points, surface states and underside included, so they aren't the material's own. Those points omit Γ, so they can overstate even the slab's gap, and serve only to compare states. Where a molecule has no bound empty level, its LUMO is a state of its box. The dipole is the whole cell's, and is positive where its positive end is on top.", "in_order": [{"state": "the surface before the step", "is": "a minimum", "lengths_Å": {"Si5–Cl120": 2.07}, "bonded_neighbours_Å": {"Si5": "C18 1.87, C19 1.87, C15 1.87, Cl120 2.07", "Cl120": "Si5 2.07"}, "bader_charges_e": {"Si5": 2.92, "Cl120": -0.78}, "gap_eV": {"r²SCAN+rVV10": 3.15, "HSE06-D3(BJ)": 3.75}, "band_edges_from_the_vacuum_eV": {"r²SCAN+rVV10": {"highest_filled": -6.33, "lowest_empty": -3.18}, "HSE06-D3(BJ)": {"highest_filled": -6.72, "lowest_empty": -2.96}}, "dipole_e_Å": -1.07}, {"state": "the arriving gas", "is": "a molecule of H₂", "lengths_Å": {"H121–H122": 0.74}, "stiff_vibrations_per_cm": [4431], "bonded_neighbours_Å": {"H121": "H122 0.74", "H122": "H121 0.74"}, "bader_charges_e": {"H121": 0.0, "H122": 0.0}, "homo_lumo_gap_eV": {"r²SCAN+rVV10": 10.91, "HSE06-D3(BJ)": 11.48}}, {"state": "the path's start", "is": "a minimum", "energy_eV": -0.03, "lengths_Å": {"H121–Si5": 5.14, "H122–Cl120": 3.47, "H121–H122": 0.74, "Si5–Cl120": 2.07}, "stiff_vibrations_per_cm": [4412], "bonded_neighbours_Å": {"Si5": "C15 1.87, C18 1.87, C19 1.87, Cl120 2.07", "Cl120": "Si5 2.07", "H121": "H122 0.74", "H122": "H121 0.74"}, "bader_charges_e": {"Si5": 2.92, "Cl120": -0.78, "H121": -0.01, "H122": 0.0, "sum over the atoms from the gas": 0.0}, "gap_eV": {"r²SCAN+rVV10": 3.15, "HSE06-D3(BJ)": 3.75}, "dipole_e_Å": -1.07}, {"state": "the saddle", "is": "a saddle", "energy_eV": 2.56, "lengths_Å": {"H121–Si5": 1.75, "H122–Cl120": 1.63, "H121–H122": 0.9, "Si5–Cl120": 2.75}, "angles_deg": {"H122–H121–Si5": 89, "Cl120–Si5–H121": 63, "H121–H122–Cl120": 163, "Si5–Cl120–H122": 44}, "imaginary_wavenumber_per_cm": 635, "stiff_vibrations_per_cm": [1340, 2378], "bonded_neighbours_Å": {"Si5": "H121 1.75, C15 1.86, C18 1.86, C19 1.89", "Cl120": "H122 1.63", "H121": "H122 0.90, Si5 1.75", "H122": "H121 0.90, Cl120 1.63"}, "bader_charges_e": {"Si5": 2.8, "Cl120": -0.58, "H121": -0.45, "H122": 0.28}, "gap_eV": {"r²SCAN+rVV10": 3.07, "HSE06-D3(BJ)": 3.68}, "dipole_e_Å": -1.26}, {"state": "the path's end", "is": "a minimum", "energy_eV": 0.9, "lengths_Å": {"H121–Si5": 1.5, "H122–Cl120": 1.28, "H121–H122": 1.97, "Si5–Cl120": 4.57}, "stiff_vibrations_per_cm": [2125, 2886], "bonded_neighbours_Å": {"Si5": "H121 1.50, C19 1.88, C15 1.88, C18 1.88", "Cl120": "H122 1.28", "H121": "Si5 1.50", "H122": "Cl120 1.28"}, "bader_charges_e": {"Si5": 2.87, "Cl120": -0.31, "H121": -0.7, "H122": 0.29}, "gap_eV": {"r²SCAN+rVV10": 3.15, "HSE06-D3(BJ)": 3.75}, "dipole_e_Å": -1.19}, {"state": "the surface after the step", "is": "a minimum", "lengths_Å": {"H121–Si5": 1.49}, "stiff_vibrations_per_cm": [2172], "bonded_neighbours_Å": {"Si5": "H121 1.49, C18 1.88, C19 1.88, C15 1.88", "H121": "Si5 1.49"}, "bader_charges_e": {"Si5": 2.86, "H121": -0.69}, "gap_eV": {"r²SCAN+rVV10": 3.15, "HSE06-D3(BJ)": 3.76}, "band_edges_from_the_vacuum_eV": {"r²SCAN+rVV10": {"highest_filled": -6.18, "lowest_empty": -3.02}, "HSE06-D3(BJ)": {"highest_filled": -6.55, "lowest_empty": -2.79}}, "dipole_e_Å": -0.99}, {"state": "the leaving gas", "is": "a molecule of HCl", "lengths_Å": {"H122–Cl120": 1.28}, "stiff_vibrations_per_cm": [2974], "bonded_neighbours_Å": {"Cl120": "H122 1.28", "H122": "Cl120 1.28"}, "bader_charges_e": {"Cl120": -0.29, "H122": 0.29}, "homo_lumo_gap_eV": {"r²SCAN+rVV10": 7.77, "HSE06-D3(BJ)": 8.29}}]}, "structures": {"about": "Positions in Å of the reacting groups and the atoms that hold them, with the vacuum along +z. The slab is periodic in its plane, so two bonded atoms may be printed a cell apart. The minima and saddles are r²SCAN+rVV10's.", "the path's start": "Si5 1.78 3.07 15.22; C15 0.89 1.54 14.64; C18 3.55 3.08 14.64; C19 0.89 4.61 14.64; Cl120 1.78 3.07 17.30; H121 3.43 0.04 19.02; H122 3.07 0.59 19.36", "the saddle": "Si5 1.80 3.03 15.24; C15 0.87 1.53 14.64; C18 3.56 3.08 14.64; C19 0.90 4.59 14.69; Cl120 1.34 3.82 17.83; H121 2.41 1.99 16.51; H122 2.07 2.56 17.12", "the path's end": "Si5 1.77 3.08 15.23; C15 0.89 1.54 14.63; C18 3.55 3.07 14.63; C19 0.89 4.61 14.63; Cl120 0.87 4.65 19.43; H121 1.78 3.07 16.73; H122 1.24 4.07 18.34"}, "run_times": ["relaxations with the learned potential PET-MAD and D3(BJ) (120 atoms): 20 s on 8 vCPUs (Intel Xeon).", "search for the step's paths with the learned potential PET-MAD and D3(BJ) (122 atoms): 1,101 s on 16 vCPUs (AMD EPYC).", "r²SCAN+rVV10 relaxation in our DFT code, with the learned potential PET-MAD choosing the steps, 3 runs (120 to 122 atoms): 42 to 53 s each on 16 vCPUs (AMD EPYC).", "r²SCAN+rVV10 single point in our DFT code, with a search for lower electronic states, 6 runs (120 to 122 atoms): 60 to 107 s each on 16 vCPUs (AMD EPYC).", "r²SCAN+rVV10 relaxation of a molecule in our DFT code, with the learned potential PET-MAD choosing the steps, 2 runs (2 atoms): 15 to 17 s each on 8 vCPUs (AMD EPYC).", "r²SCAN+rVV10 single point of a molecule in our DFT code, with a search for lower electronic states, 2 runs (2 atoms): 18 to 33 s each on 8 vCPUs (AMD EPYC, Intel Xeon).", "r²SCAN+rVV10 search for saddles and their ends in our DFT code, with the learned potential PET-MAD choosing the steps (122 atoms): 543 s on 16 vCPUs (AMD EPYC).", "rev-vdW-DF2 single point of a molecule in our DFT code, with a search for lower electronic states, 2 runs (2 atoms): 9 to 18 s each on 8 vCPUs (AMD EPYC, Intel Xeon).", "RPBE single point of a molecule in our DFT code, with a search for lower electronic states, 2 runs (2 atoms): 6 to 13 s each on 8 vCPUs (AMD EPYC, Intel Xeon).", "HSE06-D3(BJ) single point of a molecule in our DFT code, with a search for lower electronic states, 2 runs (2 atoms): 9 to 21 s each on 8 vCPUs (AMD EPYC, Intel Xeon).", "ωB97M-V single point of a molecule in our DFT code, with a search for lower electronic states, 2 runs (2 atoms): 22 to 80 s each on 8 vCPUs (AMD EPYC, Intel Xeon).", "rev-vdW-DF2 single point in our DFT code, with a search for lower electronic states (120 atoms): 70 s on 16 vCPUs (AMD EPYC).", "RPBE single point in our DFT code, with a search for lower electronic states (120 atoms): 40 s on 16 vCPUs (AMD EPYC).", "HSE06-D3(BJ) single point in our DFT code, with a search for lower electronic states (120 atoms): 16 s on one H200.", "ωB97M-V single point in our DFT code, with a search for lower electronic states (120 atoms): 40 s on one H200.", "rev-vdW-DF2 single points on 4 structures in our DFT code, with a search for lower electronic states (122 atoms): 167 s on 16 vCPUs (AMD EPYC).", "RPBE single points on 4 structures in our DFT code, with a search for lower electronic states (122 atoms): 149 s on 16 vCPUs (AMD EPYC).", "HSE06-D3(BJ) single points on 4 structures in our DFT code, with a search for lower electronic states (122 atoms): 55 s on one H200.", "ωB97M-V single points on 4 structures in our DFT code, with a search for lower electronic states (122 atoms): 138 s on one H200.", "r²SCAN+rVV10 force constants by finite differences in our DFT code, 5 runs (120 to 122 atoms): 169 to 857 s each on 16 vCPUs (AMD EPYC, Intel Xeon).", "r²SCAN+rVV10 force constants by finite differences in our DFT code, 2 runs (2 atoms): 22 to 39 s each on 8 vCPUs (AMD EPYC, Intel Xeon).", "single points of a molecule or a capped cluster in HSE06-D3(BJ), ωB97M-V, r²SCAN+rVV10, in a triple-zeta basis, in our DFT code, 7 runs (2 to 16 atoms): 5 to 17 s each on 8 vCPUs (AMD EPYC, Intel Xeon).", "CCSD(T) of a molecule or a capped cluster in a triple-zeta basis, with MP2 in a quadruple-zeta one, in our DFT code, 7 runs (2 to 16 atoms): 4 to 104 s each on 8 vCPUs (AMD EPYC, Intel Xeon)."]}